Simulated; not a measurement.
{"formula": "LiGdO2", "space_group": "P2_1/c", "property": "effective masses", "method": {"name": "r²SCAN without spin–orbit coupling or phonons, as the bare bands' conductivity masses, averaged over each edge's carriers at 300 K", "program": "The DFT code and BoltzTraP2 26.3.1", "known_error": "We have no test on magnets or on bands as narrow as its holes', whose masses depend strongly on the functional, and whose real carriers often hop as small polarons."}, "notes": ["A carrier's mass is the harmonic mean over directions.", "The distance to the next band is the least at one k-point, among the states within 0.1 eV of the edge.", "Spin–orbit coupling on its heavy atoms can change the masses markedly.", "The moments are held in their order, which a real crystal may have lost at 300 K. Another order, even of nearly the same energy, can halve or double a heavy mass.", "The remaining notes are on the crystal's structure and ground state.", "The gap in r²SCAN is typically 20 to 30% too narrow, by our tests.", "r²SCAN can choose the wrong magnetic order, or give one to a crystal that really has none."], "caution": "The crystal's structure or ground state is in some doubt; see the notes after the results.", "values": {"electron_mass_mₑ": 0.57, "electron_masses_by_direction_mₑ": {"at 8° from [10−1]": 0.47, "along b": 0.62, "at 10° from [101]": 0.67}, "electron_density_of_states_mass_mₑ": 0.56, "effective_density_of_conduction_states_at_300_K_per_cm3": 1.1e+19, "conduction_bottom_at": "Γ", "distance_to_the_next_conduction_band_of_its_spin_eV": 0.68, "hole_mass_mₑ": 3.1, "hole_masses_by_direction_mₑ": {"at 18° from the normal to the bc plane": 1.8, "along b": 2.7, "at 18° from c": 22}, "hole_density_of_states_mass_mₑ": 6.0, "effective_density_of_valence_states_at_300_K_per_cm3": 3.7e+20, "valence_top_at": "Γ", "distance_to_the_next_valence_band_of_its_spin_eV": 0.0}, "structure": {"cell": {"a": 6.364, "b": 6.094, "c": 6.505, "beta": 120.42}, "sites": [["Li", "4e", 0.1927, 0.1638, 0.4118], ["Gd", "4e", 0.2737, 0.6343, 0.5322], ["O", "4e", 0.0521, 0.6046, 0.7367], ["O", "4e", 0.476, 0.1867, 0.1289]], "relaxed_in": "r²SCAN", "starting_structure": "a calculated one from the Open Quantum Materials Database"}, "ground_state": {"method": "r²SCAN", "program": "dft", "energy_above_hull_meV_per_atom": 11, "magnetic_order": "antiferromagnetic"}, "notes_on_the_results": {"notes": ["The remaining notes are on the crystal's structure and ground state.", "The crystal lies 11 meV per atom above another structure of this formula, one from the Materials Project in space group Pnma."]}, "run_times": {"this_property": ["r²SCAN single point with band energies, 6 runs (16 atoms, 180 k-points, spin-polarised): from 27 s (bands at 75 k-points) to 84 s (bands at 320 k-points) on 16 vCPUs (Intel Xeon), summing to 5.7 min.", "BoltzTraP2, band interpolation and Boltzmann transport (16 atoms, 10 bands, 610 irreducible k-points): 26 s on 4 vCPUs (AMD EPYC).", "Together these used 93 vCPU-minutes."]}}